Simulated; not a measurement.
{"step": "AlH3* + NiCl2* → AlH3Cl* + NiCl*", "face": "Ni₂Al₃(10-11)", "about": "Part of a network of reactions for the thermal atomic layer deposition of Ni2Al3 on itself. The slab was cut from the crystal at rev-vdW-DF2's lattice (a = 4.023, c = 4.895 Å), and is 8.5 Å thick, with its lowest 56% of atoms held and Al outermost. In rev-vdW-DF2 it had the lowest surface energy of 27 endings of 9 low-index faces that aren't polar, each in its smallest cell, at chemical potentials midway between those of the film's equilibria with its two neighbouring solids. In rev-vdW-DF2's tests of this slab with Cl, CO and an adatom, a finer k-mesh than the energies' moved an energy of adsorption by up to 0.01 eV (0.9%), a wider cell (where the site was the same) by 0.01 eV (0.9%), and more held layers by 0.04 eV (2.9%), where the percentages are of those energies' mean size.", "method": "Plane-wave PAW DFT in our DFT code. rev-vdW-DF2 made the structures and vibrations, from starts that learned potentials proposed, and r²SCAN+rVV10, optB88-vdW and RPBE are single points on those structures. optB88-vdW is close kin to rev-vdW-DF2, so their agreement shows little, and RPBE has no dispersion, so it binds large fragments too weakly. A star marks what is adsorbed. Each fragment is alone in its cell on a clean face, where a film that grows is crowded and rough. Energies are electronic, with no zero-point energy unless they say so. The slab is Al60Ni30, with its lowest 50 atoms held, in a cell of 1.21 nm² by 25 Å, with a dipole correction. Its k-mesh is 2×2 shifted for structures and 3×3 for energies, which are extrapolated from a Gaussian smearing of 0.2 eV. Each energy had a search for lower electronic states. rev-vdW-DF2's also tested for a magnet, and the other methods have spin only where it found one. Wavenumbers are with the slab held still, so by the reduced mass the stretch of a bond to one of its atoms is too low, by up to about half where that atom is much the lighter. Reactants and products are each at their lowest found, and apart, from runs that aren't among those timed here. For a metal complex that any cycle doses, a whole silane, H2, O2, O3 and N2O, that is only among the forms in which it lands from the gas. Atoms count as bonded within 1.22 times the sum of their covalent radii plus 0.1 Å, and hollows of different stacking aren't told apart.", "search": "The learned potential PET-MAD began 18 scans and 40 guesses with the bonds half made, and refined the lowest, which it also tried at 24 other places. Another learned potential climbed from 32 copies of the lowest tops. DFT tried 1 of the lowest paths, and a lower one may exist. Moves between sites and conformers are taken to be faster than the step. One calculator jumped between all these structures, which is the likely cause of any warning on its trajectory's energy.", "known_errors": ["Against 15 barriers of small molecules on Ru, Rh, Ir and NiAl, derived from measurements (three are those of functionals that match molecular beams, one of them RPBE), the mean absolute error was 0.41 eV (46% of the mean size) in rev-vdW-DF2, 0.50 (55%) in r²SCAN+rVV10, 0.35 (39%) in optB88-vdW and 0.16 (18%) in RPBE. On average rev-vdW-DF2 put the 7 from the gas 0.56 eV (77%) too low, the 5 splittings on the surface 0.29 eV (31%) too low and the 3 recombinations 0.28 eV (22%) too high. In rev-vdW-DF2, 29 differences between them of over 0.2 eV (0.87 on average) were 58% off, and 86% had the right sign. So rev-vdW-DF2 missed our pass mark (0.2 eV and 25%, with differences under 50% off and 85% right in sign). RPBE met it. Trends between faces are barely tested. No measured case had a halogen, a precursor or a large ligand, or was on Mo or a silicide.", "In all 26 whole reactions that were checked against tabulated enthalpies (of metal halides, carbonyls and RuO₄), all four methods put the way from the gaseous precursor to the film too far uphill, by a mean 1.6 to 1.9 eV a molecule (47% to 57% of the mean size). Their spread doesn't show this error, and how it's shared among the steps is unknown.", "A random 162 steps were searched again on PET-MAD alone, about three times as hard and from another seed. In rev-vdW-DF2 its top was over 0.1 eV lower (about 14% of a typical barrier) in 24, and that much higher in 11. Only 10 of the lower ones were converged saddles that lead to the products, and those were at most 0.5 eV lower.", "As a test of the program alone, VASP made r²SCAN+rVV10 single points on the same structures for 1099 steps of smaller fragments without spin. Its barriers differed from our DFT code's by a mean 0.004 eV (0.6% of their mean size), and by at most 0.03."], "outcome": "The top is a saddle that was converged on DFT's forces, with a negative curvature along its mode. DFT relaxations from its two sides gave the structures before and after it. Those could stop at 0.05 eV/Å, so either may be a shelf and no true minimum.", "top_above_the_reactants_eV": {"rev-vdW-DF2": 0.56, "r²SCAN+rVV10": 0.67, "optB88-vdW": 0.52, "RPBE": 0.59, "range": "0.15 eV, 26% of their mean size (0.15 eV without RPBE)"}, "reaction_energy_eV": {"rev-vdW-DF2": -0.03, "r²SCAN+rVV10": -0.05, "optB88-vdW": -0.05, "RPBE": -0.19, "range": "0.16 eV, of values near zero (0.02 eV without RPBE)", "signs": "too near zero to tell"}, "rates": {"about": "By transition-state theory, at kT/h over the highest in free energy of the top and the two sides, with no tunnelling, diffusion or count of equivalent paths. Where two fragments meet, a constant is per site, and is to be multiplied by both coverages. The adsorbate's atoms vibrate harmonically on a rigid slab, with imaginary modes and those under 50 cm⁻¹ raised to that, which understates the entropy of what is loosely bound.", "°C": [200, 300, 400], "forward": {"rev-vdW-DF2_zero_point_change_to_the_top_eV": 0.0, "rev-vdW-DF2_prefactor_over_the_top_at_300_°C_per_s": "7.5e+12", "log10_rate_constant_per_s": {"rev-vdW-DF2": [6.9, 8.0, 8.7], "r²SCAN+rVV10": [5.8, 7.1, 8.0], "optB88-vdW": [7.3, 8.3, 9.0], "RPBE": [6.6, 7.7, 8.5], "range": [1.5, 1.2, 1.0], "range_without_RPBE": [1.5, 1.2, 1.0]}}, "backward": {"rev-vdW-DF2_zero_point_change_to_the_top_eV": -0.06, "rev-vdW-DF2_prefactor_over_the_top_at_300_°C_per_s": "5.3e+12", "log10_rate_constant_per_s": {"rev-vdW-DF2": [6.9, 8.0, 8.8], "r²SCAN+rVV10": [5.7, 7.0, 7.9], "optB88-vdW": [7.2, 8.3, 9.0], "RPBE": [5.0, 6.4, 7.4], "range": [2.2, 1.9, 1.6], "range_without_RPBE": [1.5, 1.3, 1.1]}}}, "in_rev-vdW-DF2": {"apart": {"AlH3*": "Al to 4 Al and 1 Ni; H to 1 Al (×3)", "NiCl2*": "Ni to 4 Al; Cl to 1 Al (×2)", "AlH3Cl*": "Al to 4 Al; H to 1 Al (×3)", "NiCl*": "Ni to 4 Al; Cl to 1 Al"}, "along_the_path": {"before": {"eV_against_the_top_on_the_structures_mesh": -0.14, "parting_Ni5–Cl6_Å": 2.33, "forming_Al1–Cl6_Å": 4.57, "bonded": "Al to 4 Al; H to 1 Al (×2); Ni to 4 Al; Cl to 1 Al (×2)"}, "top": {"eV_against_the_top_on_the_structures_mesh": 0.0, "parting_Ni5–Cl6_Å": 2.95, "forming_Al1–Cl6_Å": 3.76, "bonded": "Al to 4 Al; H to 1 Al (×2); Ni to 4 Al; Cl to 1 Al (×2)"}, "after": {"eV_against_the_top_on_the_structures_mesh": -0.37, "parting_Ni5–Cl6_Å": 4.34, "forming_Al1–Cl6_Å": 2.54, "bonded": "Al to 4 Al; H to 1 Al (×2); Ni to 4 Al; Cl to 1 Al (×2)"}}, "at_the_top": {"bonds_to_the_slab_Å": {"Al1–Al(s)": [2.69, 2.8, 2.83, 2.86], "H2–Al(s)": [1.76], "H4–Al(s)": [1.73], "Ni5–Al(s)": [2.33, 2.37, 2.37, 2.38], "Cl6–Al(s)": [2.29], "Cl7–Al(s)": [2.36]}, "own_bonds_Å": {"Al1–H2": 1.75, "Al1–H3": 1.58, "Al1–H4": 1.76, "Ni5–Cl7": 2.28}, "bader_charge_e": -3.89, "bader_charges_e": {"Al1": 1.44, "H2": -0.85, "H3": -0.66, "H4": -0.85, "Ni5": -1.45, "Cl6": -0.8, "Cl7": -0.72}, "work_function_eV": {"clean": 3.87, "with_it": 4.6}, "largest_move_of_a_slab_atom_Å": 0.36, "wavenumbers_cm-1": "64i 61 66 112 137 156 159 162 199 223 238 281 392 415 527 674 1143 1190 1309 1392 1882", "structure_Å": "Al1 0.00 0.00 2.00; H2 1.51 -0.86 1.80; H3 -0.13 0.39 3.53; H4 -0.85 -1.52 1.76; Ni5 1.40 6.38 1.43; Cl6 0.49 3.71 2.30; Cl7 2.37 8.11 2.54; Al(s) -1.63 1.15 -0.01; Al(s) 1.81 -0.91 0.07; Al(s) 1.00 1.81 0.02; Al(s) -0.96 -1.55 0.03; Al(s) 2.94 5.38 -0.08; Al(s) -0.24 7.27 -0.04; Al(s) 2.39 8.09 0.19; Al(s) 0.36 4.63 0.20"}}, "run_times": ["a search for a fragment's poses with the learned potential PET-MAD (94 atoms): 124 s on 16 vCPUs (AMD EPYC).", "a search for a step's saddles with the learned potential PET-MAD (97 atoms): 1,653 s on 16 vCPUs (AMD EPYC).", "rev-vdW-DF2 search for a saddle and its ends in our DFT code, with the learned potential PET-MAD choosing the steps (97 atoms): 1,070 s on 16 vCPUs (Intel Xeon).", "rev-vdW-DF2 relaxation of a slab in our DFT code (90 atoms): 31 s on 16 vCPUs (AMD EPYC).", "rev-vdW-DF2 single point on a slab in our DFT code, with a search for lower electronic states, 3 runs (90 to 97 atoms): 43 to 650 s each on 16 vCPUs (Intel Xeon).", "r²SCAN+rVV10 single point on a slab in our DFT code, with a search for lower electronic states, 2 runs (90 to 97 atoms): 135 to 386 s each on 16 vCPUs (AMD EPYC, Intel Xeon).", "optB88-vdW single point on a slab in our DFT code, with a search for lower electronic states, 2 runs (90 to 97 atoms): 32 to 128 s each on 16 vCPUs (AMD EPYC, Intel Xeon).", "RPBE single point on a slab in our DFT code, with a search for lower electronic states, 2 runs (90 to 97 atoms): 31 to 42 s each on 16 vCPUs (AMD EPYC).", "searches for saddles and their ends with a learned potential, and not DFT (97 atoms): 23 s on one shared H100.", "rev-vdW-DF2 force constants of an adsorbate by finite differences in our DFT code, 2 runs (97 atoms): 522 to 920 s each on 16 vCPUs (Intel Xeon)."]}